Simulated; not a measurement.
{"formula": "Eu2Ni12P7", "space_group": "P-6", "property": "Mössbauer parameters", "of": {"nucleus": "151Eu"}, "method": {"name": "r²SCAN", "program": "dft", "known_error": "In our tests its isomer shifts missed 26 measured ones by 1.3 mm/s on average, of a range of 14."}, "notes": ["The parameters are for atoms at rest. Velocities are for the γ ray of 21.54 keV. The coupling is eQVzz, for the ground level's tabulated quadrupole moment Q of +903 mb (Stone, IAEA, INDC(NDS)-0833, 2021). A site's number counts its element's sites in the structure's order.", "The isomer shift is against EuF₃, from the density at the nucleus by a straight line that is fitted to the measured shifts of 26 sites. It spreads the shifts of Eu(II) about half as widely again as they are measured. For Eu(III) it has held only in oxides and a fluoride. Beside Cl and Br, r²SCAN left that ion partly divalent, and its shift 4 mm/s too low. We haven't compared this nucleus's calculated couplings with measured ones.", "Spin–orbit coupling is left out, which can move the gradients at and beside Eu. In our tests it moved some heavy elements' by next to nothing, and Bi's in Bi₂Se₃ by over half.", "The gradients are those of the magnetic state, whose order, uneven filling of the orbitals or slight distortion can give a site a gradient or an asymmetry that the structure's symmetry forbids.", "In a metal, Eu that is really trivalent or of intermediate valence can come out too nearly divalent, with a shift that is several mm/s too low.", "The remaining notes are on the crystal's structure and ground state.", "r²SCAN puts Eu's filled 4f levels too high, which narrows the gap of a compound of divalent Eu or closes it, and its volume can be 5% too small. It also binds trivalent Eu too weakly, by about 0.6 eV for each Eu atom beyond its usual error, in our test against measurement.", "r²SCAN can choose the wrong magnetic order in a metal."], "values": {"sites": {"Eu1": {"isomer_shift_mm_per_s": -6.1, "quadrupole_coupling_mm_per_s": -0.59, "Vzz_1e21_V_per_m2": -0.47, "asymmetry": 0, "Vzz_axis": "along c"}, "Eu2": {"isomer_shift_mm_per_s": -5.7, "quadrupole_coupling_mm_per_s": -3.13, "Vzz_1e21_V_per_m2": -2.49, "asymmetry": 0, "Vzz_axis": "along c"}}, "mean_isomer_shift_mm_per_s": -5.9}, "structure": {"cell": {"a": 9.049, "c": 3.69}, "sites": [["Eu", "1a", 0, 0, 0], ["Eu", "1d", "1/3", "2/3", 0.5], ["Ni", "3j", 0.0965, 0.391, 0], ["Ni", "3j", 0.3948, 0.2128, 0], ["Ni", "3k", 0.0457, 0.7599, 0.5], ["Ni", "3k", 0.5482, 0.1242, 0.5], ["P", "1e", "2/3", "1/3", 0], ["P", "3j", 0.073, 0.6307, 0], ["P", "3k", 0.2664, 0.0381, 0.5]], "relaxed_in": "r²SCAN", "starting_structure": "a calculated one from the Materials Project"}, "ground_state": {"method": "r²SCAN", "program": "dft", "energy_above_hull_meV_per_atom": 47, "magnetic_order": "ferrimagnetic", "kind_of_order_is_decided_in_this_method": false}, "notes_on_the_results": {"notes": ["At Eu1, a coarser mesh of k-points changes the quadrupole coupling by 0.04 mm/s.", "No hyperfine field is given, since in our tests at Eu and Gd its contact part was 3 to 8 times the whole measured field.", "The remaining notes are on the crystal's structure and ground state.", "Its opposed Eu moments are equal, as in an antiferromagnet, and it counts as ferrimagnetic only because no symmetry relates their sites."]}, "run_times": {"this_property": ["r²SCAN single point with electric field gradients, 2 runs (21 atoms, spin-polarised): 1.9 min (504 k-points) and 2.6 min (833 k-points) on 16 vCPUs (AMD EPYC)."]}}